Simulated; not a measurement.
{"material": "P6₃/mmc BN(0001) on P6₃/mmc Co(0001)", "what": "A dielectric film's permittivity, and the inverse capacitance of its ideal interface, calculated in r²SCAN+rVV10", "check_against_measurements": "The interface capacitance from this method failed its check against measurements, so it is only an ideal, abrupt interface's and shouldn't be taken for a real device's. On six measured capacitors it did worse than guessing, being about 60 m²/F too low for two of amorphous Al₂O₃, for which sapphire stood in, and from 7 too low to 9 too high for the others. The permittivities were far better than guessing, but also missed the bars that were set beforehand: the static one through a few crystals with soft modes, and the electronic one narrowly.", "cell": {"method": "Both lattices are from r²SCAN+rVV10 in VASP, and the electrode is strained to fit the film. This is the pair's smallest fit, whose faces needn't be those that would grow. The learned potential PET-MAD, with D3's dispersion, relaxed 32 placings and chose the endings and how the two lie. The potential has no spin, so it held the electrode rigid, with stand-ins for any Fe or Co. r²SCAN+rVV10 in our DFT code then relaxed the stack to 0.01 eV/Å, within any symmetry that it nearly had, and with the electrode's last 3 Å held where that potential left it. In DFT the electrode started as a ferromagnet. It wasn't searched for unstable modes, and nothing tests whether the two would react.", "film": {"bulk_lattice_lengths_A": [2.502, 2.502, 6.471], "atoms": 16, "thickness_between_outer_atoms_A": 22.9, "plane_at_the_interface_before_relaxing": "1 B and 1 N"}, "electrode": {"bulk_lattice_lengths_A": [2.466, 2.466, 4.003], "atoms": 6, "thickness_between_outer_atoms_A": 9.9, "plane_at_the_interface_before_relaxing": "1 Co", "strain_in_the_plane": "+1.5% and +1.5%"}, "shortest_distance_across": "2.17 Å, from the electrode's Co to the film's N"}, "definitions": "The permittivity is along the film's normal. For a film of thickness t, 1/C per area is t/(ε ε₀) plus this one interface's inverse capacitance, and a capacitor's other interface adds its own. t counts from where the film would begin if all its atoms had the density of its middle, and each Å by which that plane is moved into the film adds 11.29/ε m²/F. A negative value only means that the film acts thinner than t. The added oxide thickness is the same quantity in Å of SiO₂. The electrode's imperfect screening is included. A small part of that, the Fermi level's rise within its bands, was worked out from its levels outside the program. Here t counts from 0.42 Å above the electrode's highest atom. Our DFT code's own output counts t from the input's dielectric_boundary, midway between the two sides, and lacks that small part, so it prints another value.", "with_relaxed_ions": {"method": "r²SCAN+rVV10, on 12×12 k-points with 0.15 eV of Gaussian smearing. A charged sheet over the film draws in 3×10¹² electrons per cm², and the values come from a straight line through the potential's change in the film. The ions relax in its field, at 0 K, with the film free along its normal and in shear but clamped in its plane. Constant forces cancel those that the first relaxation left.", "program": "Our DFT code (PAW, 500 eV)", "known_error": "The permittivity was a median of 4% from measurements at room temperature, on 39 crystals, but four of the five measured above 30 came out 18 to 110% too high. The inverse capacitance failed its check, and in trials on about 40 stacks a thicker film, a tighter relaxation or an electrode's finer k-mesh moved it by up to 0.8 m²/F, but for one that then fell into another structure.", "moment_of_the_cell_bohr_magnetons": 10.7, "errors_from_the_lines_bend_and_any_leak_alone": {"permittivity": 0.002, "inverse_capacitance_m2_per_F": 0.03}, "static_permittivity": 3.24, "inverse_interface_capacitance_m2_per_F": -6.0, "added_oxide_thickness_A": -2.1}, "with_frozen_ions": {"method": "r²SCAN+rVV10, on 12×12 k-points with 0.15 eV of Gaussian smearing. A charged sheet over the film draws in 3×10¹² electrons per cm², and the values come from a straight line through the potential's change in the film. The ions are frozen.", "program": "Our DFT code (PAW, 500 eV)", "known_error": "The permittivity was 5% too high on average, against 36 measured crystals. This inverse capacitance wasn't compared with measurements. A k-mesh twice as fine moved it by up to 0.3 m²/F on ten electrodes. VASP repeated it within 0.5 on five of the six stacks that had a value in both codes.", "moment_of_the_cell_bohr_magnetons": 10.7, "errors_from_the_lines_bend_and_any_leak_alone": {"permittivity": 0.001, "inverse_capacitance_m2_per_F": 0.02}, "electronic_permittivity": 2.72, "inverse_interface_capacitance_m2_per_F": -5.5, "added_oxide_thickness_A": -1.9}, "bulk_crystal": {"method": "The dielectric response of the film's bulk crystal in r²SCAN+rVV10, along the film's normal, at 0 K and in a fixed cell", "program": "our DFT code", "known_error": "Against measurements, the electronic value was 5% too high on average (41 crystals). The static one was a median of 5% off (43), but up to 60% too high where a mode is soft, and over three times too high in rutile.", "pressure_at_this_lattice_GPa": -0.4, "static_permittivity": 3.34, "electronic_permittivity": 2.77}, "structure": {"about": "As relaxed above. The first 16 atoms are the film's.", "cell_in_the_plane_A": [[2.502, 0.0], [-1.251, 2.167]], "symbols": "B N B N B N B N B N B N B N B N Co Co Co Co Co Co", "positions_A": "0.00 1.44 40.91; 1.25 0.72 40.91; 1.25 0.72 37.62; 0.00 1.44 37.62; 0.00 1.44 34.35; 1.25 0.72 34.35; 1.25 0.72 31.08; 0.00 1.44 31.08; 0.00 1.44 27.80; 1.25 0.72 27.80; 1.25 0.72 24.53; 0.00 1.44 24.53; 0.00 1.44 21.26; 1.25 0.72 21.26; 1.25 0.72 18.00; 0.00 1.44 18.10; 1.25 0.72 6.00; 0.00 1.44 7.97; 1.25 0.72 10.02; 0.00 1.44 11.96; 1.25 0.72 14.02; 0.00 1.44 15.93"}, "run_times": ["structure search with the learned potential PET-MAD and D3 (22 atoms): 80 s on 16 vCPUs (AMD EPYC).", "r²SCAN+rVV10 relaxation of the stack in our DFT code (22 atoms): 96 s on 16 vCPUs (AMD EPYC).", "r²SCAN+rVV10 gating of the stack with frozen ions in our DFT code (22 atoms): 67 s on 16 vCPUs (AMD EPYC).", "r²SCAN+rVV10 gating of the stack with relaxed ions in our DFT code (22 atoms): 153 s on 16 vCPUs (AMD EPYC).", "r²SCAN+rVV10 dielectric response of the bulk crystal in our DFT code (4 atoms): 15 s on 16 vCPUs (AMD EPYC)."]}